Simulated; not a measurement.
{"material": "amorphous Si₅₈Al₃₂B₁₀ oxide", "family": "silicate glasses and oxynitrides", "design": {"base": "Si", "second": "Al", "second_percent": 32, "third": "B", "third_percent": 10, "fourth": null, "fourth_percent": 0, "nitrogen": 0}, "nominal_atomic_percent": {"Al": 11.47, "B": 3.58, "O": 64.16, "Si": 20.79}, "method": "One cell of this glass, which learned potentials quenched from the melt and DFT then relaxed. One cell's values scatter about the glass's. Springs kept the hot anions from pairing. So fast a quench leaves more disorder than a real glass has, and the composition may really crystallise or unmix. VASP then calculated the cells in r²SCAN+rVV10 at one k-point, without spin. A learned potential proposes how the ions follow a strain or a field, and directions in which it slides are pinned. That can leave one cell's modulus a fifth too high. The moduli are Voigt's averages, an upper bound. Neighbours are counted within 1.32 times the cation's usual distance to its three nearest anions, and their means are over the cations. The mean bond length averages each kind of bond's median. The formation energy is from the elements' crystals and molecules, with no correction. The electrons' responses are plain r²SCAN's. The spectrum is of independent electrons on a finer mesh, with the empty bands raised by HSE06's shift. Tauc's line is fitted where α is 30,000 to 200,000 per cm, and no gap is given where it ends well below the cells' lowest transitions. The index is at 633 nm, from ε∞ in a finite field, with that spectrum's dispersion.", "check_against_measurements": {"summary": "Against measurements on dense films and bulk glasses of oxides and oxynitrides, this method's mean error, and its root-mean-square error in a change, were: density 1% low and 5% (45 cases); Young's modulus 18% low and 21% (29 cases); index 1% high and 3% (34 cases); dielectric constant κ 3% low and 37% (76 cases); Tauc gap 13% low and 23% (31 cases, and 1 with no value). Over amorphous materials of all sorts, they were 1% high and 2% for 50 bond lengths, and 1% high and 13% for 53 coordination numbers. No formation energy or thermal conductivity was compared.", "properties": {"density": {"bar": "met", "least_change_taken_as_resolved": "12%"}, "Young's modulus": {"bar": "missed, with an error in a change of 21% (23% among films), against a bar of 11% and 64% for predicting no change", "least_change_taken_as_resolved": "26%"}, "refractive index": {"bar": "missed, with an error in a change of 4.1% among films, against a bar of 3.5% and 19% for predicting no change", "least_change_taken_as_resolved": "7%"}, "dielectric constant κ": {"bar": "missed, with an error in a change of 37% (45% among films), against a bar of 15% and 90% for predicting no change", "least_change_taken_as_resolved": "57%"}, "Tauc gap": {"bar": "missed, with an error in a change of 23%, against a bar of 9% and 39% for predicting no change", "least_change_taken_as_resolved": "26%"}, "mean bond length": {"bar": "missed, with an error in a change of 2.7% among films, against a bar of 2% and 22% for predicting no change", "least_change_taken_as_resolved": "4%"}, "mean coordination number": {"bar": "missed, with an error in a change of 13% (15% among films), against a bar of 10% and 69% for predicting no change", "least_change_taken_as_resolved": "17%"}}}, "atoms_in_the_cell": {"Al": 12, "B": 4, "O": 66, "Si": 21}, "density_g_per_cm3": 2.439, "youngs_modulus_gpa": 66.65, "mean_coordination": 4.0, "mean_bond_length_angstrom": 1.663, "formation_energy_ev_per_atom": -2.943, "static_dielectric_constant": 4.963, "refractive_index": 1.525, "tauc_gap_ev": 6.665, "bulk_modulus_gpa": 47.297, "shear_modulus_gpa": 26.341, "electronic_dielectric_constant": 2.299, "hse06_gap_between_levels_at_gamma_ev": 5.672, "failures": [], "structure_from_the_learned_potential": {"cubic_cell_side_angstrom": 11.139, "positions_angstrom": {"Al": [[4.154, 8.066, 10.21], [0.212, 5.526, 3.687], [10.134, 2.347, 11.1], [7.091, 7.094, 5.473], [1.755, 8.13, 7.794], [8.326, 2.289, 1.967], [5.567, 4.41, 5.67], [9.933, 7.977, 9.556], [3.305, 8.772, 1.681], [4.492, 9.615, 8.172], [2.371, 3.062, 10.919], [5.854, 5.518, 11.137]], "B": [[5.245, 8.231, 3.528], [3.349, 2.412, 8.636], [5.45, 9.514, 5.615], [1.102, 10.716, 7.417]], "O": [[3.5, 3.708, 3.068], [3.17, 4.404, 0.516], [1.294, 9.446, 2.311], [1.621, 0.275, 6.35], [4.871, 8.753, 0.621], [8.924, 10.453, 5.932], [4.164, 5.418, 5.552], [5.732, 8.287, 4.855], [0.065, 4.541, 8.749], [2.577, 7.339, 6.533], [9.951, 9.474, 1.76], [1.005, 0.216, 8.65], [3.422, 1.979, 7.384], [6.319, 10.545, 5.426], [8.566, 3.437, 5.82], [8.155, 0.583, 1.791], [8.585, 7.87, 5.234], [4.52, 1.28, 2.912], [2.99, 1.845, 0.796], [5.575, 8.469, 9.115], [1.555, 5.694, 10.524], [6.491, 4.309, 10.132], [7.09, 9.905, 7.759], [5.365, 2.958, 4.74], [7.446, 9.373, 1.006], [6.151, 7.726, 2.648], [8.334, 7.974, 9.012], [7.485, 1.31, 6.923], [4.258, 6.294, 10.516], [6.78, 6.95, 0.202], [10.08, 2.237, 1.787], [6.645, 7.266, 7.119], [0.987, 2.772, 6.775], [4.449, 9.537, 6.472], [8.459, 2.956, 0.104], [10.623, 9.217, 4.252], [10.119, 6.442, 10.441], [1.119, 1.15, 2.481], [6.282, 3.75, 7.109], [2.611, 7.891, 0.26], [0.104, 7.087, 2.751], [7.033, 5.366, 4.907], [8.146, 9.797, 3.544], [0.958, 11.051, 0.136], [2.832, 2.019, 4.855], [0.681, 2.94, 0.368], [6.746, 1.667, 9.712], [5.477, 4.848, 1.59], [2.305, 4.954, 7.327], [1.502, 5.595, 4.859], [0.423, 7.228, 8.631], [2.169, 3.084, 9.104], [5.27, 0.686, 0.395], [3.138, 10.64, 1.54], [7.942, 3.395, 3.211], [10.51, 9.539, 9.876], [9.692, 5.18, 4.175], [4.734, 11.074, 9.022], [3.174, 6.212, 1.94], [0.793, 9.442, 7.265], [8.387, 3.218, 8.536], [0.687, 3.972, 2.841], [3.102, 8.729, 8.885], [10.14, 1.05, 10.034], [4.026, 8.682, 3.256], [4.213, 2.325, 9.665]], "Si": [[1.267, 3.905, 7.88], [0.49, 2.634, 2.064], [4.1, 2.48, 3.948], [8.452, 10.156, 2.006], [7.481, 3.108, 9.88], [3.945, 4.745, 1.967], [9.09, 9.309, 4.78], [8.378, 4.337, 4.464], [6.373, 8.191, 1.091], [5.293, 1.072, 9.948], [0.036, 10.964, 9.916], [11.002, 8.663, 2.77], [4.072, 0.887, 1.43], [7.482, 10.904, 6.532], [2.818, 6.195, 0.283], [2.649, 5.862, 5.948], [1.475, 10.946, 1.626], [0.242, 5.934, 9.627], [7.005, 8.326, 8.261], [7.662, 2.93, 7.074], [2.189, 1.759, 6.289]]}}, "structure_relaxed_by_dft": {"cubic_cell_side_angstrom": 11.107, "positions_angstrom": {"Al": [[4.113, 8.053, 10.183], [0.23, 5.51, 3.658], [10.117, 2.359, 11.056], [7.073, 7.075, 5.465], [1.719, 8.11, 7.781], [8.311, 2.304, 1.949], [5.566, 4.412, 5.679], [9.906, 7.948, 9.532], [3.26, 8.731, 1.699], [4.454, 9.589, 8.137], [2.415, 3.019, 10.876], [5.829, 5.512, 11.082]], "B": [[5.232, 8.193, 3.52], [3.317, 2.397, 8.607], [5.425, 9.502, 5.586], [1.076, 10.672, 7.378]], "O": [[3.529, 3.694, 3.074], [3.159, 4.392, 0.516], [1.31, 9.403, 2.289], [1.613, 0.257, 6.312], [4.839, 8.723, 0.625], [8.905, 10.432, 5.918], [4.164, 5.413, 5.551], [5.733, 8.264, 4.844], [0.035, 4.511, 8.723], [2.568, 7.331, 6.531], [9.934, 9.456, 1.743], [1.006, 0.208, 8.614], [3.408, 1.959, 7.359], [6.294, 10.535, 5.392], [8.548, 3.43, 5.797], [8.148, 0.596, 1.793], [8.573, 7.847, 5.246], [4.556, 1.259, 2.938], [2.997, 1.852, 0.867], [5.53, 8.444, 9.084], [1.527, 5.665, 10.497], [6.457, 4.298, 10.077], [7.039, 9.87, 7.717], [5.371, 2.946, 4.776], [7.413, 9.361, 0.999], [6.138, 7.691, 2.634], [8.306, 7.977, 8.996], [7.461, 1.314, 6.913], [4.231, 6.278, 10.474], [6.761, 6.94, 0.171], [10.061, 2.274, 1.772], [6.624, 7.224, 7.11], [0.972, 2.757, 6.739], [4.418, 9.527, 6.437], [8.433, 2.952, 0.098], [10.609, 9.194, 4.234], [10.055, 6.41, 10.418], [1.099, 1.136, 2.487], [6.277, 3.758, 7.12], [2.579, 7.865, 0.259], [0.108, 7.059, 2.721], [7.019, 5.358, 4.897], [8.132, 9.751, 3.53], [1.005, 11.024, 0.12], [2.829, 2.009, 4.831], [0.71, 2.912, 0.344], [6.713, 1.674, 9.662], [5.473, 4.837, 1.566], [2.283, 4.942, 7.305], [1.508, 5.591, 4.839], [0.397, 7.201, 8.613], [2.143, 3.073, 9.068], [5.271, 0.683, 0.406], [3.15, 10.603, 1.555], [7.905, 3.398, 3.193], [10.501, 9.498, 9.87], [9.682, 5.167, 4.157], [4.707, 11.038, 9.0], [3.163, 6.197, 1.944], [0.741, 9.402, 7.228], [8.395, 3.211, 8.513], [0.729, 3.979, 2.812], [3.062, 8.718, 8.859], [10.112, 1.041, 10.016], [4.007, 8.638, 3.263], [4.155, 2.305, 9.672]], "Si": [[1.241, 3.889, 7.85], [0.514, 2.635, 2.047], [4.12, 2.466, 3.958], [8.43, 10.135, 1.995], [7.463, 3.107, 9.841], [3.943, 4.732, 1.965], [9.079, 9.281, 4.772], [8.36, 4.334, 4.44], [6.348, 8.169, 1.078], [5.272, 1.062, 9.927], [0.049, 10.929, 9.892], [10.98, 8.636, 2.75], [4.087, 0.874, 1.46], [7.456, 10.881, 6.506], [2.791, 6.168, 0.282], [2.645, 5.857, 5.936], [1.489, 10.918, 1.623], [0.213, 5.9, 9.605], [6.968, 8.299, 8.247], [7.653, 2.93, 7.057], [2.178, 1.743, 6.257]]}}, "run_times": ["melt and quench on the learned potential PET-MAD-S 1.6 (with VASP's single points, to correct its pressure), 5 runs (98 to 103 atoms): 6,030 to 6,583 s each on 4 vCPUs (AMD EPYC).", "r²SCAN+rVV10 relaxation in VASP, 6 runs (98 to 103 atoms): 253 to 822 s each on 16 vCPUs (AMD EPYC).", "r²SCAN response to a field in VASP, 4 runs (98 to 103 atoms): 1,237 to 1,717 s each on 16 vCPUs (AMD EPYC).", "r²SCAN+rVV10 force constants in VASP, 4 runs (98 to 103 atoms): 486 to 908 s each on 16 vCPUs (AMD EPYC).", "r²SCAN+rVV10 elastic constants in VASP, 6 runs (98 to 103 atoms): 692 to 1,243 s each on 16 vCPUs (AMD EPYC).", "HSE06 levels in VASP, 4 runs (98 to 103 atoms): 130 to 154 s each on 16 vCPUs (AMD EPYC).", "r²SCAN optical spectrum in VASP, 4 runs (98 to 103 atoms): 426 to 806 s each on 16 vCPUs (AMD EPYC, Intel Xeon).", "melt and quench on the learned potential PET-MAD-S 1.6 (98 atoms): 6,673 s on 4 vCPUs (AMD EPYC).", "r²SCAN response to a field in VASP (again, by damped steps, as the Born charges had missed their sum rule) (98 atoms): 2,227 s on 16 vCPUs (AMD EPYC)."]}